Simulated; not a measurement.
{"formula": "Zn2P2S7", "space_group": "C2", "property": "infrared spectrum", "method": {"name": "r²SCAN, from the harmonic vibrations at Γ and the Born charges", "program": "dft", "known_error": "In our tests of r²SCAN on 200 measured infrared and Raman lines of 41 crystals, half of the frequencies were within 1.6% and nine in ten within 7%, soft ones worst, but no intensity was compared with a measurement."}, "notes": ["By symmetry, the optical modes are 15A + 15B, seen in both Raman and infrared spectra.", "Only a few kinds of bond are examined in naming a mode's motion, so it may also stretch others.", "The lines are at their harmonic, transverse frequencies. Stability away from Γ wasn't calculated. Intensities are areas, averaged over directions and for a mole of the formula as it's written. A relative one has the largest as 100. Brackets give the direction of the field that is absorbed. Only the main shares of the kinetic energy are given.", "The remaining notes are on the crystal's structure and ground state.", "The gap in r²SCAN is typically 20 to 30% too narrow, by our tests."], "values": {"infrared_active_lines": 30, "strongest_line_cm-1": 593, "its_intensity_km_per_mol": 1036, "total_intensity_km_per_mol": 3920, "highest_polar_longitudinal_frequency_cm-1": 629, "lines": [{"frequency_cm-1": 61, "symmetry": "A (∥ b)", "relative_intensity": 0, "raman_active": true, "kinetic_energy": "Zn 47%, S 43%"}, {"frequency_cm-1": 85, "symmetry": "B (⊥ b)", "relative_intensity": 2, "raman_active": true, "kinetic_energy": "S 71%, Zn 19%", "motion": "turns P₂S₇ groups"}, {"frequency_cm-1": 92, "symmetry": "A (∥ b)", "relative_intensity": 2, "raman_active": true, "kinetic_energy": "Zn 57%, S 39%"}, {"frequency_cm-1": 96, "symmetry": "B (⊥ b)", "relative_intensity": 1, "raman_active": true, "kinetic_energy": "Zn 59%, S 39%"}, {"frequency_cm-1": 102, "symmetry": "A (∥ b)", "relative_intensity": 2, "raman_active": true, "kinetic_energy": "S 56%, Zn 43%"}, {"frequency_cm-1": 111, "symmetry": "B (⊥ b)", "relative_intensity": 3, "raman_active": true, "kinetic_energy": "S 80%, Zn 15%", "motion": "bends P₂S₇ groups"}, {"frequency_cm-1": 145, "symmetry": "B (⊥ b)", "relative_intensity": 11, "raman_active": true, "kinetic_energy": "S 51%, Zn 43%"}, {"frequency_cm-1": 147, "symmetry": "A (∥ b)", "relative_intensity": 1, "raman_active": true, "kinetic_energy": "S 78%, Zn 19%", "motion": "bends P₂S₇ groups"}, {"frequency_cm-1": 166, "symmetry": "A (∥ b)", "relative_intensity": 4, "raman_active": true, "kinetic_energy": "S 53%, Zn 31%, P 17%"}, {"frequency_cm-1": 168, "symmetry": "A (∥ b)", "relative_intensity": 0, "raman_active": true, "kinetic_energy": "S 52%, Zn 32%, P 16%"}, {"frequency_cm-1": 180, "symmetry": "B (⊥ b)", "relative_intensity": 5, "raman_active": true, "kinetic_energy": "S 78%"}, {"frequency_cm-1": 188, "symmetry": "B (⊥ b)", "relative_intensity": 4, "raman_active": true, "kinetic_energy": "S 54%, Zn 32%"}, {"frequency_cm-1": 219, "symmetry": "B (⊥ b)", "relative_intensity": 7, "raman_active": true, "kinetic_energy": "S 65%, Zn 26%", "motion": "bends P₂S₇ groups"}, {"frequency_cm-1": 225, "symmetry": "A (∥ b)", "relative_intensity": 0, "raman_active": true, "kinetic_energy": "S 92%", "motion": "bends P₂S₇ groups"}, {"frequency_cm-1": 246, "symmetry": "B (⊥ b)", "relative_intensity": 7, "raman_active": true, "kinetic_energy": "S 75%, P 21%", "motion": "bends P₂S₇ groups"}, {"frequency_cm-1": 264, "symmetry": "A (∥ b)", "relative_intensity": 0, "raman_active": true, "kinetic_energy": "S 79%", "motion": "bends P₂S₇ groups"}, {"frequency_cm-1": 286, "symmetry": "A (∥ b)", "relative_intensity": 2, "raman_active": true, "kinetic_energy": "S 74%, P 18%", "motion": "bends P₂S₇ groups"}, {"frequency_cm-1": 287, "symmetry": "B (⊥ b)", "relative_intensity": 4, "raman_active": true, "kinetic_energy": "S 93%", "motion": "bends P₂S₇ groups"}, {"frequency_cm-1": 316, "symmetry": "B (⊥ b)", "relative_intensity": 30, "raman_active": true, "kinetic_energy": "S 83%", "motion": "bends P₂S₇ groups"}, {"frequency_cm-1": 323, "symmetry": "A (∥ b)", "relative_intensity": 5, "raman_active": true, "kinetic_energy": "S 87%", "motion": "bends P₂S₇ groups"}, {"frequency_cm-1": 328, "symmetry": "B (⊥ b)", "relative_intensity": 11, "raman_active": true, "kinetic_energy": "S 82%", "motion": "bends P₂S₇ groups"}, {"frequency_cm-1": 331, "symmetry": "A (∥ b)", "relative_intensity": 14, "raman_active": true, "kinetic_energy": "S 85%", "motion": "bends P₂S₇ groups"}, {"frequency_cm-1": 386, "symmetry": "B (⊥ b)", "relative_intensity": 24, "raman_active": true, "kinetic_energy": "S 71%, P 28%", "motion": "stretches P–S antisymmetrically"}, {"frequency_cm-1": 409, "symmetry": "A (∥ b)", "relative_intensity": 2, "raman_active": true, "kinetic_energy": "S 94%", "motion": "stretches P–S symmetrically"}, {"frequency_cm-1": 426, "symmetry": "B (⊥ b)", "relative_intensity": 63, "raman_active": true, "kinetic_energy": "S 68%, P 32%", "motion": "stretches P–S"}, {"frequency_cm-1": 482, "symmetry": "A (∥ b)", "relative_intensity": 4, "raman_active": true, "kinetic_energy": "P 61%, S 38%", "motion": "stretches P–S"}, {"frequency_cm-1": 542, "symmetry": "B (⊥ b)", "relative_intensity": 5, "raman_active": true, "kinetic_energy": "P 56%, S 44%", "motion": "stretches P–S antisymmetrically"}, {"frequency_cm-1": 569, "symmetry": "A (∥ b)", "relative_intensity": 65, "raman_active": true, "kinetic_energy": "P 61%, S 38%", "motion": "stretches P–S"}, {"frequency_cm-1": 593, "symmetry": "B (⊥ b)", "relative_intensity": 100, "raman_active": true, "kinetic_energy": "P 61%, S 39%", "motion": "stretches P–S antisymmetrically"}, {"frequency_cm-1": 602, "symmetry": "A (∥ b)", "relative_intensity": 0, "raman_active": true, "kinetic_energy": "P 62%, S 38%", "motion": "stretches P–S antisymmetrically"}]}, "structure": {"cell": {"a": 10.647, "b": 5.617, "c": 8.294, "beta": 105.78}, "sites": [["Zn", "4c", 0.2048, 0, 0.6484], ["P", "4c", 0.0771, 0.9723, 0.2096], ["S", "2a", 0, 0.204, 0], ["S", "4c", 0.0525, 0.7617, 0.7252], ["S", "4c", 0.1356, 0.2301, 0.3968], ["S", "4c", 0.2201, 0.789, 0.1506]], "relaxed_in": "r²SCAN", "starting_structure": "a calculated one from the Open Quantum Materials Database"}, "ground_state": {"method": "r²SCAN", "program": "dft", "energy_above_hull_meV_per_atom": 9, "magnetic_order": "none"}, "notes_on_the_results": {"notes": ["The Born charges, as means over directions and each element's atoms, are 2.12 for Zn, 2.98 for P and −1.46 for S. A line's dipole needn't follow from the mean Born charges, since their principal values run from −2.47 to −0.79 for S."]}, "run_times": {"this_property": ["r²SCAN DFPT Γ-point phonons, permittivity and Born charges with their ground state (11 atoms, 72 k-points, further k-points of its own for the field's response): 40 s on 16 vCPUs (AMD EPYC)."]}}